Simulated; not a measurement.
{"formula": "CaSn2Se3", "space_group": "Immm", "property": "spin–orbit splittings at the band edges", "method": {"name": "r²SCAN with spin–orbit coupling", "program": "dft", "known_error": "In our tests on 11 semiconductors with no atom heavier than tellurium, r²SCAN's split-off energies were typically 5% under the measured ones (in Carrier and Wei, arXiv:cond-mat/0403409), while its gaps are usually too narrow, and its spin splittings have had only one test against measurement (Sakano et al., arXiv:1205.3005)."}, "notes": ["The bands, and so the gap, were made self-consistent with spin–orbit coupling, with no atom moved.", "The crystal has an inversion, which with time reversal keeps every level twofold, so no band's spins are split.", "Coordinates of k are in the reciprocal axes of the conventional cell."], "caution": "The crystal's structure or ground state is in some doubt; see the notes after the results.", "values": {"r²SCAN_gap_without_the_coupling_eV": 0.6, "r²SCAN_gap_with_the_coupling_eV": 0.56, "valence_top_at": "near k = (0, 0.55, 0)", "conduction_bottom_at": "zone-boundary point k = (0.5, 0.5, 0)", "valence_spin_splitting_meV": 0, "valence_spin_splitting_coefficient_α_eV_Å": 0, "conduction_spin_splitting_meV": 0, "conduction_spin_splitting_coefficient_α_eV_Å": 0}, "structure": {"cell": {"a": 4.226, "b": 5.968, "c": 12.741}, "sites": [["Ca", "2a", 0, 0, 0], ["Sn", "4i", 0, 0, 0.3342], ["Se", "2d", 0.5, 0, 0.5], ["Se", "4j", 0.5, 0, 0.1629]], "relaxed_in": "r²SCAN+rVV10", "starting_structure": "a calculated one from the Alexandria database"}, "ground_state": {"method": "r²SCAN+rVV10", "program": "dft", "energy_above_hull_meV_per_atom": 54, "magnetic_order": "none"}, "notes_on_the_results": {"notes": ["Without the coupling, neither edge is a threefold level that lies clear of the other bands, so no split-off energy is given.", "The remaining notes are on the crystal's structure and ground state.", "At its size, the gap in r²SCAN+rVV10 is typically 20 to 40% too narrow, by our tests, and can be under half the real one."]}, "run_times": {"this_property": ["r²SCAN single point, 2 runs (6 atoms): 7 s (64 k-points) and 9 s (243 k-points) on 4 vCPUs (AMD EPYC).", "r²SCAN single point with band energies, 5 runs (6 atoms, 64 k-points): from 6 s (bands at 22 k-points) to 10 s (bands at 80 k-points) on 4 vCPUs (AMD EPYC), summing to 37 s.", "r²SCAN+SOC single point with band energies (6 atoms, 64 k-points, with a search for the band edges over many further k-points): 8 s on 16 vCPUs (AMD EPYC).", "Together these used 5.7 vCPU-minutes."]}}